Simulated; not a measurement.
{"formula": "FeBO3", "space_group": "P6_3/mmc", "property": "Bader charges", "method": {"name": "r²SCAN+U (U = 2.5 eV on Fe), with Bader's analysis of the density", "program": "our DFT code", "known_error": "In our tests on over 100 crystals, our DFT code's and VASP's mean charges of an element differed by 0.01 e in the median, and by about 0.3 e at most, in perchlorates, where our DFT code's match a calculation with all the electrons."}, "notes": ["A Bader charge is not an oxidation state: in a salt it's usually smaller, and in an alloy it also counts how the atoms share the space.", "Our own script averages the atoms' charges, and gives any maximum of the density on a bond between two like atoms of a non-metal or metalloid to those atoms.", "The remaining notes are on the crystal's structure and ground state.", "In our tests on oxides, the gap in r²SCAN with a U missed measured ones by 0.5 eV on average, and was about as often too wide as too narrow.", "r²SCAN+U can choose the wrong magnetic order, or give one to a crystal that really has none."], "caution": "The crystal's structure or ground state is in some doubt; see the notes after the results.", "values": {"mean_charges_e": {"Fe": 2.01, "B": 2.44, "O": -1.48}, "mean_basin_volumes_Å3": {"Fe": 7.8, "B": 1.6, "O": 15.7}}, "structure": {"cell": {"a": 4.96, "c": 5.406}, "sites": [["Fe", "2a", 0, 0, 0], ["B", "2c", "1/3", "2/3", 0.25], ["O", "6h", 0.1737, 0.3474, 0.25]], "relaxed_in": "r²SCAN+U (U = 2.5 eV on Fe)", "starting_structure": "a calculated one from the Alexandria database"}, "ground_state": {"method": "r²SCAN+U", "program": "our DFT code", "energy_above_hull_meV_per_atom": 148, "magnetic_order": "antiferromagnetic"}, "notes_on_the_results": {"notes": ["The remaining notes are on the crystal's structure and ground state.", "The crystal lies 148 meV per atom above another structure of this formula, a measured one (COD 1511131) in space group R-3c.", "A non-collinear magnetic order, of which none was calculated, is likely to be lower."]}, "run_times": {"this_property": ["Our DFT code, r²SCAN+U single point with Bader charges (20 atoms, 180 k-points, spin-polarised): 22 s on 16 vCPUs (Intel Xeon)."]}}